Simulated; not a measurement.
{"formula": "K2P2O5F2", "space_group": "C2/c", "property": "spin–orbit splittings at the band edges", "method": {"name": "r²SCAN with spin–orbit coupling", "program": "dft", "known_error": "In our tests on 11 semiconductors with no atom heavier than tellurium, r²SCAN's split-off energies were typically 5% under the measured ones (in Carrier and Wei, arXiv:cond-mat/0403409), while its gaps are usually too narrow, and its spin splittings have had only one test against measurement (Sakano et al., arXiv:1205.3005)."}, "notes": ["The bands, and so the gap, were made self-consistent with spin–orbit coupling, with no atom moved.", "The crystal has an inversion, which with time reversal keeps every level twofold, so no band's spins are split.", "Coordinates of k are in the reciprocal axes of the conventional cell.", "The remaining notes are on the crystal's structure and ground state.", "The gap in r²SCAN is typically 20 to 30% too narrow, by our tests."], "structure": {"cell": {"a": 12.594, "b": 7.552, "c": 7.229, "beta": 91.77}, "sites": [["K", "8f", 0.1406, 0.1357, 0.3666], ["P", "8f", 0.098, 0.3026, 0.8596], ["O", "4e", 0, 0.604, 0.25], ["O", "8f", 0.0609, 0.2005, 0.0205], ["O", "8f", 0.1707, 0.2164, 0.7291], ["F", "8f", 0.1527, 0.4782, 0.9315]], "relaxed_in": "r²SCAN", "starting_structure": "a measured one from the Crystallography Open Database"}, "values": {"r²SCAN_gap_without_the_coupling_eV": 5.96, "r²SCAN_gap_with_the_coupling_eV": 5.96, "valence_top_at": "zone-boundary point k = (0.5, 0.5, 0)", "conduction_bottom_at": "Γ", "valence_spin_splitting_meV": 0, "valence_spin_splitting_coefficient_α_eV_Å": 0, "conduction_spin_splitting_meV": 0, "conduction_spin_splitting_coefficient_α_eV_Å": 0}, "ground_state": {"method": "r²SCAN", "program": "dft", "energy_above_hull_meV_per_atom": 0, "magnetic_order": "none"}, "notes_on_the_results": {"notes": ["Without the coupling, neither edge is a threefold level that lies clear of the other bands, so no split-off energy is given."]}, "run_times": {"this_property": ["r²SCAN+SOC single point with band energies (22 atoms, 30 k-points, with a search for the band edges over many further k-points): 23 s on 16 vCPUs (AMD EPYC)."]}}